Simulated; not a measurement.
{"formula": "PrPdSb2", "space_group": "P4/nmm", "property": "optical response and colour of a metal", "method": {"name": "r²SCAN+rVV10", "program": "our DFT code", "known_error": "In our tests on 21 metals, its reflectance near 633 nm missed the measured one by 4 percentage points in the median, but by 19 to 28 in copper, TiN and AuAl₂, and in an earlier test by 38 in VN."}, "notes": ["The spectrum is that of independent particles, without local fields or spin–orbit coupling. The free electrons' damping isn't calculated, but taken as 0.1 eV. The transitions between bands are smeared by 0.1 eV, and their lifetimes, which would smooth peaks and dips, are left out.", "A reflectance is a flat surface's at normal incidence, and the colour is that of its mirror reflection in daylight. They and ε are means over polarisations. The film is free-standing and has that mean ε, and the sunlight is AM1.5G. The sphere is far smaller than the wavelength, and a value for a range is a mean over photon energy. The dip is the lowest clear local minimum from 390 to 750 nm, and its place is only rough.", "The 4f electrons of Pr are held in the core, so every transition from or to them is missing.", "The lowest plasmon is taken as the first energy at which ε₁ rises through zero with an ε₂ under 2, or under 5 if that zero is sharp. The strongest peak of energy loss can lie far higher. Over 8 eV ε₁ often grazes zero, so the plasmon can be many eV wide, and another zero could have counted. Its energy hasn't been tested against measurement.", "The remaining notes are on the crystal's structure and ground state.", "Pr is calculated as trivalent, with its 4f electrons held in the core, so their moment and levels are left out. Its PAW file is pslibrary's, regenerated with an added f projector that was set by agreement with VASP.", "The ground state's values with spin–orbit coupling are our DFT code's without it, plus the changes that VASP finds in r²SCAN, since our DFT code can't add it with our PAW files that hold 4f electrons in the core."], "values": {"unscreened_plasma_energy_of_free_electrons_eV": 4.0, "least_unscreened_plasma_energy_over_polarisations_eV": 2.38, "polarisation_of_plasmon_and_onset": "across c", "lowest_plasmon_eV": 15.26, "interband_onset_eV": null, "reflectance_percent": {"450 nm": 45, "550 nm": 42, "633 nm": 53, "650 nm": 56}, "permittivity_at_633_nm": {"ε1": -3.6, "ε2": 10}, "dip_in_reflectance": {"wavelength_nm": 530, "reflectance_percent": 41}, "interband_ε2": {"0.5 eV": 94, "0.75 eV": 47, "1 eV": 35, "1.25 eV": 25, "1.5 eV": 15, "2 eV": 10, "3 eV": 12, "5 eV": 7.8}, "plasmonic_quality_−ε1/ε2_at_633_nm": 0.35, "colour_CIELAB": {"L*": 72, "a*": 8, "b*": -1, "C*": 8}, "sunlight_absorbed_by_an_opaque_piece_percent": 40, "daylight_through_a_10_nm_film_percent": 39, "width_of_hyperbolic_range_eV": 0.0, "absorption_of_a_small_sphere_in_water_um2_per_um3": {"400 to 700 nm": 20, "700 to 1350 nm": 5.5}, "mean_interband_ε2_from_800_to_2500_nm": 38}, "structure": {"origin_choice": 2, "cell": {"a": 4.469, "c": 9.97}, "sites": [["Pr", "2c", 0.25, 0.25, 0.2493], ["Pd", "2a", 0.75, 0.25, 0], ["Sb", "2b", 0.75, 0.25, 0.5], ["Sb", "2c", 0.25, 0.25, 0.8515]], "relaxed_in": "r²SCAN+rVV10", "starting_structure": "a calculated one from the Materials Project"}, "ground_state": {"method": "r²SCAN+rVV10", "program": "our DFT code", "energy_above_hull_meV_per_atom": 0, "magnetic_order_without_4f_moments": "none"}, "notes_on_the_results": {"notes": ["The free electrons' plasma energy is 4.00 eV (4.6 across c and 2.4 along c). The plasmon is given for light polarised across c, where the crystal conducts best. That polarisation's ε₁ first rises through zero at 2.27 eV, but with an ε₂ of 10 that is too damped to count as a plasmon. The lowest zero that is sharp, or has little loss, is the plasmon at 15.26 eV.", "Up to 8 eV, the mean ε₂ of the transitions between bands has a local peak of 13 at 2.8 eV. For light polarised across c, the ε₂ of the transitions between bands is already over 1 at 0.3 eV, the lowest energy that is looked at, so no onset is given. A clear window, in which it stays under 1 just above the plasmon, is looked for only where the plasmon lies under 5 eV.", "At 633 nm, by axis, ε is −5.7 + 9.0i across c and 0.74 + 13i along c. Depending on the polarisation, it reflects 57% across c and 45% along c, a contrast of 12 points.", "The absorption of a small sphere of it in water has no strong, clear peak between 0.5 and 5 eV, but rises to 58 μm² per μm³ by 5 eV. The sphere's plasmon needs ε₁ near −3.5 and a small ε₂.", "From 2.76 eV to 4.54 eV, ε₁ is negative for one polarisation and positive for another, and that is the widest of several such stretches. But to count as hyperbolic it has to be larger in size than ε₂ in both, and no such range is 0.05 eV wide. Within that stretch it comes nearest at 3.92 eV, where ε is −2.7 + 7.7i across c and 3.2 + 8.9i along c."]}, "run_times": {"this_property": ["Our DFT code, r²SCAN+rVV10 single point with independent-particle optics (8 atoms, 294 k-points, 76 empty bands): 22 min on 4 vCPUs (AMD EPYC)."]}}